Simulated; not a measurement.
{"formula": "NiPdF6", "space_group": "Fm-3m", "property": "relaxed structure and formation energy", "method": {"name": "r²SCAN+U (U = 2.4 eV on Ni)", "program": "dft", "known_error": "On oxides and halides with a U in our tests, it missed measured formation enthalpies by 0.03 eV per atom and volumes by 1% on average. Its competing phases and elements may have used any of our builds. Put on one zero, their energies agreed within 0.13 meV per atom in nine of ten, but about one magnetic run in fifty ended in another state."}, "notes": ["A learned potential took the relaxation's first steps, and DFT finished it. No distortion of lower symmetry was looked for, except any that an order of spins or orbitals brings, so the crystal may be unstable against one.", "The hull is built from a list of measured and predicted phases of these elements, in the same method. Most of those were relaxed by a learned potential and then loosely by DFT, which in a few left the potential's cell as it was.", "The energies of the metals with a U, and of O₂, F₂ and Cl₂, each have a shift that is fitted to measured formation enthalpies.", "In our tests on fluorides of Cr and Co, the method favoured the metal's higher valence by about 0.2 eV per metal atom, which bears on the energy above the hull.", "The formation energy is relative to Ni's fitted energy, fcc Pd (ferromagnetic in r²SCAN, unlike the real metal; the moments lower that metal by about 10 meV per Pd atom) and F₂'s fitted energy.", "Its gap is called direct or indirect in the zone of the magnetic cell, which is twice as large as the crystal's primitive cell and folds its bands.", "In our tests on five chlorides and bromides, the gap in r²SCAN with a U was up to 1.5 eV too narrow. We have tested no fluoride, whose gap may be several eV too narrow.", "r²SCAN+U can choose the wrong magnetic order, or give one to a crystal that really has none."], "structure": {"cell": {"a": 7.767}, "sites": [["Ni", "4a", 0, 0, 0], ["Pd", "4b", 0.5, 0.5, 0.5], ["F", "24e", 0.2537, 0, 0]], "relaxed_in": "r²SCAN+U (U = 2.4 eV on Ni)", "before_relaxation": {"source": "a calculated one from the Alexandria database", "space_group": "Fm-3m", "cell": {"a": 7.881}, "sites": [["Ni", "4a", 0, 0, 0], ["Pd", "4b", 0.5, 0.5, 0.5], ["F", "24e", 0.2535, 0, 0]]}}, "values": {"formation_energy_eV_per_atom": -1.711, "energy_above_hull_meV_per_atom": 91, "band_gap_eV": 1.66, "gap_is_direct": false, "least_direct_gap_eV": 1.67, "density_g_per_cm3": 3.96, "volume_Å3_per_atom": 14.64, "magnetic_order": "antiferromagnetic", "kind_of_order_is_decided_in_this_method": true, "net_moment_μB_per_formula_unit": 0.0, "dimensions_of_bonding": 3, "is_polar": false, "nearest_neighbours_Å": {"Pd–F": 1.91, "Ni–F": 1.97}, "neighbours": {"Ni": "6 F at 1.97 Å [NiF₆ octahedron]", "Pd": "6 F at 1.91 Å [PdF₆ octahedron]", "F": "1 Pd at 1.91 Å and 1 Ni at 1.97 Å (Pd–F–Ni 180°)"}, "shortest_distances_of_other_pairs_Å": {"Ni–Pd": 3.88}, "lowest_mixture_of_other_formulas": [{"formula": "PdF4", "space_group": "I4_1md", "share_of_atoms": 0.625, "formation_energy_eV_per_atom": -1.379, "structure_is_from": "the Materials Project"}, {"formula": "NiF2", "space_group": "P4_2/mnm", "share_of_atoms": 0.375, "formation_energy_eV_per_atom": -2.309, "structure_is_from": "the Materials Project"}], "energy_above_that_mixture_meV_per_atom": 17}, "measured": ["Measured on NiPdF6 (phase not stated): saturation moment per atom 0.177 μB (4.2 K).", "Measured on NiPdF6 (LiSbF6 type, R-3): saturation moment per atom 0.177 μB (4.2 K, magnetization vs 1/H)."], "notes_on_the_results": {"notes": ["Through its 6 F, Ni shares corners with 6 Pd. Through its 6 F, Pd shares corners with 6 Ni.", "The crystal lies 91 meV per atom above another structure of this formula, one built by analogy with a form of NiPtF₆, in space group R-3. That structure has a formation energy of −1.802 eV per atom and 11.8 Å³ per atom, and is listed with 8 atoms in its primitive cell. On its own mesh of k-points, that structure's gap is 2.1 eV in r²SCAN+U (a full calculation may find another magnetic order, and a gap that differs by about 1 eV).", "Occupations of the d shells' natural orbitals, out of 1 for each spin, with U = 2.4 eV on Ni: Ni, majority 1.00 × 3, 0.96 × 2 and minority 1.00 × 3, 0.09 × 2."]}, "run_times": {"relaxation_and_ground_state": ["The learned potential PET-OMat, first guess at the structure, which DFT may not use (8 atoms): 11 s on 4 vCPUs (AMD EPYC).", "r²SCAN+U single point, 8 runs: from 5 s (8 atoms, 5×5×5 k-mesh, light settings) to 10 s (16 atoms, 64 k-points, spin-polarised, light settings) on 4 vCPUs (AMD EPYC), summing to 57 s.", "r²SCAN+U single point (16 atoms, 196 k-points, spin-polarised): 8 s on 16 vCPUs (AMD EPYC).", "r²SCAN+U relaxation, 3 runs (8 atoms): from 9 s (4×4×4 k-mesh, spin-polarised, 5 steps) to 11 s (7×7×7 k-mesh, 4 steps) on 4 vCPUs (AMD EPYC), summing to 29 s.", "r²SCAN+U relaxation (16 atoms, 49 k-points, spin-polarised, 5 steps): 9 s on 16 vCPUs (AMD EPYC).", "r²SCAN+U single point with band energies, 2 runs (16 atoms, 196 k-points, spin-polarised): 10 s (bands at 8 k-points) and 11 s (bands at 36 k-points) on 16 vCPUs (AMD EPYC).", "Together these used 17 vCPU-minutes."]}}